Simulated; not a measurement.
{"formula": "BaSrZnWO6", "space_group": "F-43m", "property": "large polarons", "method": {"name": "r²SCAN, by Fröhlich's model and Feynman's solution of it, from the band masses, the Born charges and the vibrations at Γ", "program": "dft", "known_error": "In our tests on six simple semiconductors and halides, the electrons' coupling lay within 20% of the value that follows from measurements in five (listed by Devreese, arXiv:cond-mat/0004497) and was half of it in CuCl (whose measured phonon we took from memory), and holes, edges of d or f bands and compounds of Pb, Bi or Po weren't tested."}, "notes": ["Spin–orbit coupling is left out. Where an edge is made of the levels of W, other than s levels, it can change that carrier's mass severalfold, and the other values change with the mass.", "Masses are in electron masses, at the polar phonons' energy from each band edge, and α is the Fröhlich coupling. The model leaves out short-range forces, which can trap a carrier whatever its α.", "The remaining notes are on the crystal's structure and ground state.", "In a wide-gap oxide of Ti, V, Nb, Ta, Mo or W, the gap in r²SCAN is typically 0 to 15% below the measured edge of absorption, by our tests."], "caution": "Some of these results are doubtful; see the notes after them.", "values": {"electron_frohlich_coupling": null, "electron_polaron_binding_meV": null, "electron_polaron_mass_m_e": null, "hole_frohlich_coupling": null, "hole_polaron_binding_meV": null, "hole_polaron_mass_m_e": null, "mean_longitudinal_polar_phonon_meV": null}, "structure": {"cell": {"a": 8.039}, "sites": [["Ba", "4a", 0, 0, 0], ["Sr", "4b", 0.5, 0.5, 0.5], ["Zn", "4c", 0.25, 0.25, 0.25], ["W", "4d", 0.75, 0.75, 0.75], ["O", "24g", 0.5111, 0.25, 0.25]], "relaxed_in": "r²SCAN", "starting_structure": "a calculated one from the Materials Project"}, "ground_state": {"method": "r²SCAN", "program": "dft", "energy_above_hull_meV_per_atom": 13, "magnetic_order": "none"}, "notes_on_the_results": {"notes": ["A vibration at Γ is imaginary, at 67i cm⁻¹, so the crystal would distort. That vibration's kinetic energy is 100% O.", "ε∞ is 4.47. What follows is for the undistorted crystal, and leaves out any vibration that stays imaginary with the long wave's own field. By the others, 1/ε∞ − 1/ε₀, as a mean over directions, is 0.198. The longitudinal polar modes that screen most lie between 28 and 91 meV. One mean stands for them only roughly. Of all this, only ε∞ counts as a value.", "Electrons, at X: the conductivity mass is 1.6, and α uses ⟨√m⟩² = 1.8. Summed over the polar modes, α is 4.05, and with a mean phonon of 61 meV the length √(ħ/2mω) is 5.9 Å. The polaron is bound by 264 meV, and its mass is 5.0. With the band's anisotropy, the coupling is taken to add to the polaron's mass as α = 4.48 would in a round band. By direction and band, the masses run from about 1.2 to 4.4 or more, so one mass stands for them only roughly. So heavy a carrier, with so short a length, may really be a small polaron, which this model doesn't describe. None of these numbers for the electrons counts as a value, since the crystal would distort.", "Holes, at L: the conductivity mass is 0.65, and α uses ⟨√m⟩² = 1.3, over 2 bands. Summed over the polar modes, α is 3.48, and with a mean phonon of 61 meV the length √(ħ/2mω) is 6.9 Å. The polaron is bound by 224 meV, and its mass is 1.1. With the band's anisotropy, the coupling is taken to add to the polaron's mass as α = 2.79 would in a round band. The bands' mixing, which is left out, would make the polaron heavier. By direction and band, the masses run from about 0.38 to 26 or more, so one mass stands for them only roughly. Another valley at Γ, 0.12 eV further from the gap, is left out. None of these numbers for the holes counts as a value, since the crystal would distort."]}, "run_times": {"this_property": ["r²SCAN DFPT Γ-point phonons, permittivity and Born charges with their ground state (10 atoms, 4×4×4 k-mesh, further k-points of its own for the field's response): 41 s on 4 vCPUs (AMD EPYC).", "r²SCAN single point with band energies, 5 runs (10 atoms, 4×4×4 k-mesh): from 5 s (bands at 2 k-points) to 11 s (bands at 56 k-points) on 4 vCPUs (AMD EPYC), summing to 39 s.", "Together these used 5.3 vCPU-minutes."]}}